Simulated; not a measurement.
{"formula": "Na3Si17", "space_group": "Fd-3m", "property": "orbital make-up of the electronic states", "method": {"name": "r²SCAN, with Löwdin's projections of the states", "program": "our DFT code", "known_error": "In our tests on 61 crystals, our DFT code and VASP agreed within 0.05 eV on a centre and 1 point on a share nine times in ten, but another choice of orbitals often changes a share by 10 to 60% of itself, and typically moves a centre by 0.1 eV, or by 0.3 for an early metal's d and 0.7 for a metal's p."}, "notes": ["Our DFT code projects the states on free atoms' orbitals, made orthogonal by Löwdin's method, and our own script averages over energy, so counts and shares are approximate.", "A shell's centre is the mean energy of the middle 80% of its filled states, over all its element's atoms, and its marks are the means around their 10% and 90% points. Its count includes its share of the bonds, so a formally empty shell has one too.", "Energies are from the Fermi level, and states are counted down to −17 eV. A shell may have gaps between its marks, so its centre is a mean and needn't be a level. Weight in a distant band can pull a mark far out, and the centre too.", "Densities of states are of both spins, and are converged to about 5%, except beside narrow peaks and in dips. Those at the Fermi level are averaged over about 0.1 eV, so beside a steep edge they take in its tail."], "caution": "Some of these results are doubtful; see the notes after them.", "values": {"filled_shells": {"Si 3p": {"electrons_per_atom": 2.9, "centre_eV": -4.45, "lower_mark_eV": -9.3, "upper_mark_eV": -2.0}}, "states_at_the_fermi_level_per_eV_per_atom": 0.28, "mean_states_per_eV_per_atom_in_ranges_from_the_fermi_level": {"−1.5 to 0 eV": 0.099, "−0.3 to 0 eV": 0.23, "0 to 0.3 eV": 0.26, "0 to 1.5 eV": 0.34}, "shares_at_the_fermi_level_percent": {"Si 3p": 57, "the rest": 43}, "states_at_the_fermi_level_per_eV_per_atom_of_its_element": {"Si 3p": 0.19}}, "structure": {"origin_choice": 2, "cell": {"a": 14.716}, "sites": [["Na", "8a", 0.125, 0.125, 0.125], ["Na", "16d", 0.5, 0.5, 0.5], ["Si", "8b", 0.375, 0.375, 0.375], ["Si", "32e", 0.2821, 0.2821, 0.2821], ["Si", "96g", 0.0674, 0.0674, 0.8712]], "relaxed_in": "r²SCAN", "starting_structure": "a measured one from the Crystallography Open Database"}, "ground_state": {"method": "r²SCAN", "program": "our DFT code", "energy_above_hull_meV_per_atom": 21, "magnetic_order": "none"}, "notes_on_the_results": {"notes": ["Within 1.5 eV of the Fermi level the density of states, per eV and atom and averaged over about 0.1 eV, is highest (0.53) at the upper end of that range. Unaveraged, it is under 0.002, as in a gap or a very light band, from about −1.76 to −0.81 eV.", "The rest of the states lies in shells that aren't named, such as most elements' outer s, or in no orbital, as between the atoms. At the Fermi level it is so large that the named shells are a poor description. Most metals' empty p shells aren't projected on, so their neighbours' counts and shares take in part of that weight.", "The remaining notes are on the crystal's structure and ground state.", "The ground state's Fermi level lies about 0.8 eV above a gap of about 1.0 eV, with 6 electrons between them for every 40 atoms."]}, "run_times": {"this_property": ["Our DFT code, r²SCAN single point with density of states (40 atoms, 5×5×5 k-mesh, 8×8×8 k-mesh for the density of states): 32 s on 16 vCPUs (AMD EPYC)."]}}